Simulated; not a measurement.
{"formula": "Y2Ti2Ge2C", "space_group": "I4/mmm", "property": "plasma frequency and Fermi velocity", "method": {"name": "r²SCAN", "program": "The DFT code and BoltzTraP2 26.3.1", "known_error": "In our tests on 28 metals, its plasma frequencies missed the measured ones by 13% in the median and were mostly too high, most of all in the magnets Fe and FeSn, at 1.7 and 2.6 times the measured."}, "notes": ["BoltzTraP2 interpolated the bands from 387 irreducible k-points. The sums over the Fermi surface are at 300 K, without spin–orbit coupling. The plasma frequency is Drude's, unscreened. All electrons are taken to have one mean free path λ, which isn't calculated. Correlations that make electrons heavier are left out.", "These are the figures of the magnetic order that is given, and can change much with that order.", "The remaining notes are on the crystal's structure and ground state.", "r²SCAN can give a metal moments that are too large, or that the real one lacks, and can choose the wrong order."], "values": {"plasma_frequency_eV": 2.18, "rms_fermi_velocity_1e5_m_per_s": 3.05, "resistivity_times_mean_free_path_1e-16_ohm_m2": 35.0, "lowest_plasma_frequency_eV": 2.12, "highest_plasma_frequency_eV": 2.3, "resistivity_times_mean_free_path_along_best_axis_1e-16_ohm_m2": 33.3, "resistivity_times_mean_free_path_along_worst_axis_1e-16_ohm_m2": 38.8, "spin_polarisation_of_current_percent": 66}, "structure": {"cell": {"a": 4.172, "c": 15.027}, "sites": [["Y", "4e", 0, 0, 0.1667], ["Ti", "4c", 0, 0.5, 0], ["Ge", "4e", 0, 0, 0.3737], ["C", "2a", 0, 0, 0]], "relaxed_in": "r²SCAN", "starting_structure": "a calculated one from the Alexandria database"}, "ground_state": {"method": "r²SCAN", "program": "dft", "energy_above_hull_meV_per_atom": 5, "magnetic_order": "ferromagnetic"}, "notes_on_the_results": {"notes": ["The plasma frequency is 2.12 eV in the ab plane and 2.30 along c, with a root mean square of 2.18.", "The resistivity times λ is 33.3 × 10⁻¹⁶ Ω m² in the ab plane and 38.8 along c, with a harmonic mean of 35.0.", "The mean plasma frequency is 1.99 eV for the majority spin and 0.90 eV for the minority spin, which add in squares. In these sums the two spins have 0.30 and 0.07 states per eV and atom, with root-mean-square velocities of 3.08 and 2.88 × 10⁵ m/s. With one relaxation time, the current's spin polarisation is 66%, in favour of the majority spin."]}, "run_times": {"this_property": ["r²SCAN single point with band energies, 5 runs (7 atoms, 784 k-points, spin-polarised): from 11 s (bands at 65 k-points) to 22 s (bands at 161 k-points) on 16 vCPUs (AMD EPYC), summing to 83 s.", "BoltzTraP2, band interpolation and Boltzmann transport, 3 runs (7 atoms, 8 bands): from 4 s (65 irreducible k-points) to 5 s (387 irreducible k-points) on 4 vCPUs (AMD EPYC), summing to 14 s.", "Together these used 23 vCPU-minutes."]}}